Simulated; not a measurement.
{"formula": "CoGa", "space_group": "Pm-3m", "property": "plasma frequency and Fermi velocity", "method": {"name": "r²SCAN", "program": "The DFT code and BoltzTraP2 26.3.1", "known_error": "In our tests on 28 metals, its plasma frequencies missed the measured ones by 13% in the median and were mostly too high, most of all in the magnets Fe and FeSn, at 1.7 and 2.6 times the measured."}, "notes": ["BoltzTraP2 interpolated the bands from 369 irreducible k-points. The sums over the Fermi surface are at 300 K, without spin–orbit coupling, averaged over magnetic domains. The plasma frequency is Drude's, unscreened. All electrons are taken to have one mean free path λ, which isn't calculated. Correlations that make electrons heavier are left out.", "These are the figures of the magnetic order that is given, and can change much with that order.", "The remaining notes are on the crystal's structure and ground state.", "r²SCAN can give a metal moments that are too large, or that the real one lacks, and can choose the wrong order."], "caution": "The crystal's structure or ground state is in some doubt; see the notes after the results.", "values": {"plasma_frequency_eV": 4.61, "rms_fermi_velocity_1e5_m_per_s": 5.49, "resistivity_times_mean_free_path_1e-16_ohm_m2": 13.4}, "structure": {"cell": {"a": 2.856}, "sites": [["Co", "1a", 0, 0, 0], ["Ga", "1b", 0.5, 0.5, 0.5]], "relaxed_in": "r²SCAN", "starting_structure": "a measured one from the Crystallography Open Database"}, "ground_state": {"method": "r²SCAN", "program": "dft", "energy_above_hull_meV_per_atom": 0, "magnetic_order": "antiferromagnetic"}, "notes_on_the_results": {"notes": ["The remaining notes are on the crystal's structure and ground state.", "In its magnetic order, a distortion strains the crystal by up to 1.9%, which is averaged out in the structure that is given."]}, "run_times": {"this_property": ["r²SCAN single point with band energies, 3 runs (4 atoms, 4,536 k-points, spin-polarised): from 22 s (bands at 160 k-points) to 27 s (bands at 369 k-points) on 16 vCPUs (Intel Xeon), summing to 73 s.", "BoltzTraP2, band interpolation and Boltzmann transport, 2 runs (4 atoms, 8 bands): 10 s (369 irreducible k-points) and 11 s (160 irreducible k-points) on 4 vCPUs (Intel Xeon).", "Together these used 21 vCPU-minutes."]}}